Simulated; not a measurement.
{"formula": "YIrGa2", "space_group": "Cmcm", "property": "Mössbauer parameters", "of": {"nucleus": "193Ir"}, "method": {"name": "r²SCAN", "program": "dft", "known_error": "These runs use's own PAW data, which differ from the ground state's."}, "notes": ["Spin–orbit coupling is left out, which can move the gradients at and beside Ir. In our tests it moved some heavy elements' by next to nothing, and Bi's in Bi₂Se₃ by over half."], "values": {"sites": {"Ir": {"isomer_shift_mm_per_s": 0.5, "quadrupole_splitting_mm_per_s": 1.92, "Vzz_1e21_V_per_m2": 11.6, "asymmetry": 0.68, "Vzz_axis": "along c"}}}, "structure": {"cell": {"a": 4.276, "b": 10.165, "c": 6.725}, "sites": [["Y", "4c", 0, 0.0799, 0.25], ["Ir", "4c", 0, 0.7947, 0.25], ["Ga", "8f", 0, 0.3613, 0.0547]], "relaxed_in": "r²SCAN", "starting_structure": "a calculated one from the Open Quantum Materials Database"}, "ground_state": {"method": "r²SCAN", "program": "dft", "energy_above_hull_meV_per_atom": 18, "magnetic_order": "none"}, "notes_on_the_results": {"notes": ["The parameters are for atoms at rest. Velocities are for the γ ray of 73 keV. The splitting has the sign of eQVzz, for the ground level's tabulated quadrupole moment Q of +751 mb (Stone, IAEA, INDC(NDS)-0833, 2021).", "By Löwdin's projections in the DFT code, Ir's d orbitals hold 8.11 electrons, and dxy + dx²−y² − (dxz + dyz)/2 − dz² is +0.04, with z along the axis of Vzz. These counts move charge from anions to cations, so they compare only between sites with like neighbours, and to about 0.03 electron. A positive imbalance makes Vzz more positive, but uneven p orbitals, which aren't counted, often outweigh it.", "The isomer shift is against Ir metal, from the density at the nucleus by a straight line that is fitted to the measured shifts of 7 sites. So few sites make the known error itself unsure, and five of them are complex ions, which we calculated in salts of our own choice."]}, "run_times": {"this_property": ["r²SCAN single point with electric field gradients (8 atoms, 2,688 k-points): 56 s on 4 vCPUs (Intel Xeon).", "r²SCAN single point with electric field gradients on a coarser k-mesh as a check (8 atoms, 1,344 k-points): 38 s on 4 vCPUs (Intel Xeon).", "r²SCAN single point (8 atoms, 600 k-points): 27 s on 4 vCPUs (AMD EPYC).", "Together these used 8.1 vCPU-minutes."]}}